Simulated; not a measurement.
{"material": "amorphous SiO₂/largely crystalline HfO₂ with an oxide layer of 75% Ca and 25% Sc", "family": "dipole layers between amorphous silica and largely crystalline hafnia", "design": {"dopant": "Ca", "codopant": "Sc", "share": 25}, "added_cations_1e14_per_cm2": {"Ca": 5.44, "Sc": 1.81}, "method": "Learned potentials made this structure. NEP89 quenched the two films, and PET-MAD relaxed them, and then, with every mass set to 25 u, melted the middle of the stack at 5000 K, held it at 3200 K for 4.5 ps, cooled it to 1400 K in 9 ps and then to 100 K, and relaxed it. r²SCAN at 500 eV (PAW, Γ point, dipole correction) then relaxed it for up to 12 steps, towards 0.12 eV/Å. Atoms tagged 0 stayed where the potentials put them, and those tagged 2 moved as one body. The undoped stacks' and crystalline oxides' values were calculated beforehand in the DFT code, with the same PAW files. A threshold shift is the vacuum step of a blank, which is the same stack with a layer of HfO₂, less this stack's.", "check_against_measurements": "This method missed its check: for six elements, differences between mean shifts were 0.32 V off, where 0.25 was allowed and predicting no change gives 0.44. That supports a large change's direction, and not its size. The other quantities are unchecked. No measured shift was compared for Ca. Measured with Sc alone, in other stacks: −0.05 V for a whole film of its oxide, with fixed charge taken out (Adachi et al., ECS Transactions 11(4), 157, 2007).", "limits": "There is no silicon channel, gate metal or fixed charge, and the layer was put at the interface by hand. The potentials have no explicit long-range electrostatics. PET-MAD's energies favour large dipoles more than r²SCAN's do, so it probably exaggerates differences between layers. The slab's free faces can set its gap. The melt's height is fixed by an assumed volume for each oxide, which the added thickness mostly repeats.", "note": "This is one small glass. Its step scatters from glass to glass by 0.6 to 1.2 V, depending on the layer, so only the mean of many is a prediction. A state's shares are as the DFT code divides it among the atoms, and another division would give other shares.", "zero_of_the_shifts": "The blank only adds HfO₂ to HfO₂, which should shift nothing, yet its vacuum step lies 0.26 ± 0.05 V from that of the stack with no layer, for an unknown cause. So the zero of these shifts is unsure by about that much, and those from the blank were mostly more negative than the measured ones.", "threshold_shift_of_all_cells_V": {"mean": -0.64, "standard_error": 0.078, "cells": 128, "mean_from_the_stack_with_no_layer": -0.376}, "r2SCAN": {"vacuum_step_hafnia_less_silica_eV": -1.27, "slab_gap_eV": 4.146, "highest_filled_state_shares": {"O": 0.94, "Si": 0.04, "Hf": 0.0, "Sc": 0.0, "Ca": 0.02}, "lowest_empty_state_shares": {"O": 0.44, "Si": 0.02, "Hf": 0.44, "Sc": 0.07, "Ca": 0.03}, "threshold_shift_V": -0.506, "largest_force_left_eV_per_angstrom": 1.495, "dopants": {"Ca": {"effective_coordination_number": 5.22, "oxygen_bond_angstrom": 2.313, "share_of_its_oxygens_on_Si": 0.52, "share_of_its_oxygens_on_Hf": 0.61}, "Sc": {"effective_coordination_number": 4.64, "oxygen_bond_angstrom": 2.062, "share_of_its_oxygens_on_Si": 1.0, "share_of_its_oxygens_on_Hf": 0.12}}, "Si_O_Si_bridges": 40, "oxygens_on_one_Si": 16, "O_O_bonds": 0}, "structure_from_the_learned_potentials": {"cell_angstrom": [10.5, 10.5, 29.0], "elements": "O O Si O Si Si Si O O O O Si O O O O O O O Si O Si O Si O Si Si O O Si O Si O O O O O Si O O Si O Si Si O O Si O O O O Si Si O O O Si O Si O O O O O O O O Si O Si Si O O O O O Hf O O Hf Hf Hf O O Hf O O O O O Hf O O Hf Hf Hf Hf O O O O O Hf O Hf O O O Hf O O O O O O O Hf Hf Hf Hf Hf O Hf Hf O O O O O O Hf O O Hf O O O Hf O O Hf O O O O Sc O O O Ca O Ca Ca Sc O Ca O Ca O O Ca", "tags": "10101110010010010110101010010010010000111011101000000100111001110110001011212111111121122221121212111121122121122222111111212111111121111221111111111111111111111", "positions_angstrom": [[3.682, 1.066, 9.924], [4.858, 1.587, 7.687], [4.906, 6.722, 9.575], [4.294, 5.002, 6.765], [0.612, 3.552, 11.634], [4.627, 0.798, 11.217], [1.555, 0.512, 15.208], [9.667, 4.363, 6.169], [8.791, 8.791, 8.313], [4.563, 2.17, 12.032], [9.619, 6.216, 7.833], [8.195, 3.984, 6.79], [4.146, 5.461, 10.27], [8.882, 0.385, 5.218], [7.023, 5.058, 6.434], [9.896, 3.688, 10.58], [2.601, 3.229, 5.953], [0.839, 1.982, 11.954], [7.508, 2.601, 10.598], [2.325, 1.642, 6.054], [9.836, 9.779, 18.269], [7.65, 1.052, 6.064], [1.534, 10.042, 13.907], [9.894, 7.629, 8.569], [5.989, 8.839, 13.146], [5.708, 5.776, 7.022], [1.197, 8.036, 6.293], [9.746, 6.471, 12.622], [0.794, 8.129, 7.891], [0.125, 5.529, 6.739], [5.569, 7.592, 10.766], [8.999, 10.402, 8.318], [2.305, 1.253, 7.657], [1.811, 4.378, 10.901], [0.942, 1.291, 5.312], [7.701, 0.554, 7.616], [5.988, 5.991, 8.609], [3.509, 1.893, 8.564], [3.942, 10.062, 12.081], [7.952, 8.086, 11.717], [3.019, 5.286, 11.44], [0.524, 9.231, 5.441], [6.46, 7.609, 12.161], [4.662, 9.693, 13.539], [0.486, 4.269, 13.118], [8.339, 3.732, 8.387], [0.054, 5.709, 13.814], [3.242, 3.494, 8.574], [4.696, 9.592, 7.13], [5.389, 7.23, 6.36], [7.774, 2.646, 6.011], [4.857, 0.524, 6.429], [4.173, 8.086, 7.038], [7.66, 5.144, 10.659], [3.883, 7.493, 8.531], [3.593, 0.827, 5.445], [8.391, 3.917, 10.015], [10.492, 8.939, 12.188], [9.514, 7.728, 11.645], [1.544, 5.079, 7.399], [6.196, 0.616, 5.53], [8.452, 0.852, 12.384], [3.812, 4.489, 12.6], [10.026, 7.389, 10.15], [0.556, 6.672, 5.672], [8.864, 0.391, 9.872], [2.71, 6.779, 11.993], [10.387, 0.167, 5.798], [2.803, 8.039, 6.177], [2.924, 4.26, 7.168], [7.747, 1.019, 10.911], [10.269, 0.291, 7.408], [4.96, 2.822, 20.574], [8.446, 1.09, 20.965], [6.041, 4.581, 21.958], [5.13, 0.618, 14.15], [1.766, 6.328, 22.935], [7.467, 2.747, 19.283], [7.91, 2.86, 15.713], [1.196, 6.387, 19.11], [6.68, 2.653, 17.321], [3.634, 1.288, 17.208], [2.222, 8.155, 18.254], [8.393, 8.123, 20.984], [9.451, 1.079, 22.713], [7.261, 4.644, 17.48], [0.331, 1.052, 19.713], [6.039, 1.081, 21.965], [8.237, 2.829, 23.06], [3.096, 8.079, 22.896], [6.929, 6.333, 21.34], [1.913, 10.3, 16.682], [3.802, 4.731, 18.904], [1.766, 9.825, 22.939], [4.057, 8.09, 21.13], [6.929, 2.83, 21.34], [1.261, 2.746, 19.267], [8.235, 6.323, 23.055], [7.54, 6.326, 19.465], [0.487, 4.553, 19.684], [0.1, 1.213, 14.921], [2.511, 6.407, 20.944], [9.453, 4.579, 22.7], [4.229, 6.479, 16.379], [4.168, 2.798, 13.97], [3.092, 1.077, 22.886], [0.014, 2.821, 21.997], [7.652, 0.789, 17.232], [6.929, 9.831, 21.343], [8.447, 4.496, 20.941], [5.021, 6.388, 20.486], [8.234, 9.825, 23.066], [0.014, 6.326, 21.999], [0.013, 9.825, 22.008], [6.038, 8.081, 21.967], [0.726, 4.574, 23.773], [4.051, 4.6, 20.956], [4.004, 1.088, 20.97], [6.213, 9.796, 17.781], [8.798, 4.628, 18.918], [3.192, 4.626, 16.93], [4.81, 8.348, 18.3], [9.451, 8.079, 22.709], [8.806, 8.051, 18.914], [3.094, 4.581, 22.885], [5.356, 1.175, 18.301], [2.834, 0.916, 19.108], [2.434, 9.652, 20.987], [6.016, 3.424, 13.923], [1.257, 6.731, 14.253], [3.519, 8.361, 16.746], [4.941, 9.83, 20.569], [0.726, 1.079, 23.782], [8.892, 1.019, 18.924], [0.304, 8.082, 19.84], [3.673, 8.598, 14.348], [9.788, 2.839, 18.166], [1.765, 2.826, 22.933], [0.725, 8.073, 23.78], [7.456, 9.882, 19.417], [1.234, 9.744, 19.139], [2.122, 2.856, 17.454], [9.751, 6.338, 18.293], [2.478, 2.878, 20.979], [7.415, 8.198, 17.427], [10.464, 0.498, 12.831], [4.794, 2.914, 16.518], [2.814, 1.554, 15.144], [4.588, 10.053, 16.487], [7.217, 1.403, 14.216], [6.241, 6.268, 13.053], [5.944, 4.217, 11.686], [4.003, 6.212, 14.057], [1.802, 8.211, 13.072], [9.595, 5.246, 15.009], [5.76, 6.336, 18.156], [1.629, 5.678, 17.303], [7.4, 4.969, 14.945], [6.211, 0.42, 10.882], [3.178, 4.281, 14.983], [10.195, 3.224, 15.872]]}, "structure_after_r2SCAN": {"cell_angstrom": [10.5, 10.5, 29.0], "elements": "O O Si O Si Si Si O O O O Si O O O O O O O Si O Si O Si O Si Si O O Si O Si O O O O O Si O O Si O Si Si O O Si O O O O Si Si O O O Si O Si O O O O O O O O Si O Si Si O O O O O Hf O O Hf Hf Hf O O Hf O O O O O Hf O O Hf Hf Hf Hf O O O O O Hf O Hf O O O Hf O O O O O O O Hf Hf Hf Hf Hf O Hf Hf O O O O O O Hf O O Hf O O O Hf O O Hf O O O O Sc O O O Ca O Ca Ca Sc O Ca O Ca O O Ca", "tags": "10101110010010010110101010010010010000111011101000000100111001110110001011212111111121122221121212111121122121122222111111212111111121111221111111111111111111111", "positions_angstrom": [[3.691, 1.197, 10.002], [4.858, 1.587, 7.687], [4.928, 6.764, 9.541], [4.294, 5.002, 6.765], [0.594, 3.745, 11.572], [4.629, 0.952, 11.308], [1.318, 0.835, 15.095], [9.667, 4.363, 6.169], [8.791, 8.791, 8.313], [4.612, 2.28, 12.198], [9.619, 6.216, 7.833], [8.195, 3.984, 6.79], [4.176, 5.511, 10.234], [8.882, 0.385, 5.218], [7.023, 5.058, 6.434], [9.879, 3.766, 10.522], [2.601, 3.229, 5.953], [0.928, 2.196, 11.897], [7.49, 2.667, 10.583], [2.325, 1.642, 6.054], [9.539, 10.337, 18.001], [7.65, 1.052, 6.064], [1.374, 10.192, 13.956], [9.894, 7.629, 8.569], [5.93, 8.806, 13.093], [5.708, 5.776, 7.022], [1.197, 8.036, 6.293], [9.528, 6.698, 12.673], [0.794, 8.129, 7.891], [0.125, 5.529, 6.739], [5.588, 7.721, 10.651], [8.999, 10.402, 8.318], [2.305, 1.253, 7.657], [1.738, 4.66, 10.849], [0.942, 1.291, 5.312], [7.701, 0.554, 7.616], [5.988, 5.991, 8.609], [3.509, 1.893, 8.564], [3.951, 10.251, 12.219], [7.948, 8.338, 11.56], [2.997, 5.507, 11.359], [0.524, 9.231, 5.441], [6.504, 7.73, 12.01], [4.739, 9.787, 13.619], [0.346, 4.503, 13.014], [8.339, 3.732, 8.387], [0.064, 5.978, 13.723], [3.242, 3.494, 8.574], [4.696, 9.592, 7.13], [5.389, 7.23, 6.36], [7.774, 2.646, 6.011], [4.857, 0.524, 6.429], [4.173, 8.086, 7.038], [7.639, 5.209, 10.623], [3.883, 7.493, 8.531], [3.593, 0.827, 5.445], [8.368, 3.976, 9.992], [10.535, 9.102, 12.038], [9.504, 7.9, 11.589], [1.544, 5.079, 7.399], [6.196, 0.616, 5.53], [8.452, 0.964, 12.351], [3.772, 4.7, 12.526], [10.048, 7.398, 10.148], [0.556, 6.672, 5.672], [8.847, 0.433, 9.865], [2.821, 7.041, 11.83], [10.387, 0.167, 5.798], [2.803, 8.039, 6.177], [2.924, 4.26, 7.168], [7.726, 1.087, 10.894], [10.269, 0.291, 7.408], [4.608, 3.366, 20.179], [8.068, 1.617, 20.606], [5.66, 5.115, 21.603], [5.401, 0.524, 14.408], [1.385, 6.862, 22.58], [7.135, 3.258, 18.872], [7.959, 3.308, 15.435], [1.016, 6.95, 18.81], [6.499, 3.18, 16.899], [3.373, 1.754, 17.001], [2.411, 8.732, 18.582], [8.062, 8.704, 20.616], [9.07, 1.613, 22.357], [7.207, 5.117, 17.039], [0.075, 1.61, 19.417], [5.658, 1.615, 21.61], [7.856, 3.363, 22.704], [2.714, 8.613, 22.541], [6.548, 6.868, 20.984], [1.426, 10.899, 16.687], [2.807, 5.054, 18.766], [1.385, 10.359, 22.583], [3.617, 8.634, 20.626], [6.548, 3.364, 20.985], [1.037, 3.348, 18.942], [7.854, 6.857, 22.7], [7.365, 6.838, 19.165], [0.156, 5.131, 19.383], [-0.085, 1.53, 14.624], [2.122, 6.901, 20.646], [9.072, 5.114, 22.344], [4.225, 6.62, 16.166], [3.976, 3.246, 13.991], [2.71, 1.611, 22.53], [-0.367, 3.355, 21.641], [7.426, 1.266, 16.801], [6.548, 10.365, 20.988], [8.084, 4.957, 20.589], [4.635, 6.853, 20.061], [7.853, 10.359, 22.71], [-0.368, 6.861, 21.644], [-0.368, 10.359, 21.653], [5.657, 8.615, 21.611], [0.345, 5.108, 23.417], [3.662, 5.12, 20.682], [3.658, 1.621, 20.71], [5.95, 10.29, 17.334], [8.63, 5.157, 18.604], [2.949, 5.098, 16.631], [4.831, 8.629, 17.928], [9.07, 8.613, 22.353], [8.592, 8.59, 18.573], [2.712, 5.115, 22.529], [5.189, 1.683, 17.816], [2.578, 1.588, 18.838], [2.1, 10.324, 20.696], [5.828, 3.777, 14.05], [1.279, 7.018, 13.97], [3.32, 8.443, 16.765], [4.58, 10.375, 20.156], [0.345, 1.613, 23.426], [8.616, 1.548, 18.619], [0.082, 8.634, 19.43], [3.644, 8.763, 14.348], [9.545, 3.343, 17.922], [1.384, 3.36, 22.578], [0.344, 8.608, 23.425], [7.08, 10.404, 19.03], [0.991, 10.361, 18.81], [1.69, 3.378, 17.022], [9.58, 6.887, 17.935], [2.134, 3.371, 20.716], [7.299, 8.737, 16.991], [10.457, 0.675, 12.658], [4.411, 3.576, 16.351], [2.651, 1.808, 14.933], [3.974, 10.409, 16.537], [7.399, 1.546, 14.304], [6.336, 6.356, 12.851], [5.915, 4.294, 11.66], [4.148, 6.518, 13.889], [1.91, 8.509, 12.922], [9.76, 5.603, 15.049], [5.983, 6.892, 17.506], [1.808, 6.73, 16.996], [7.573, 5.351, 14.627], [6.184, 0.516, 10.914], [2.714, 4.695, 14.734], [10.226, 3.547, 15.698]]}, "run_times": ["melt and quench of 2 cells with the learned potential PET-MAD, 64 runs (161 atoms): 2,062 to 7,058 s each on 4 vCPUs (AMD EPYC, Intel Xeon).", "r²SCAN relaxation, 128 runs (161 atoms): 92 to 856 s each on 16 vCPUs (AMD EPYC, Intel Xeon).", "HSE06 single point, 4 runs (161 atoms): 427 to 442 s each on 16 vCPUs (AMD EPYC)."]}